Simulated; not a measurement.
{"formula": "ThSe", "space_group": "Pm-3m", "property": "Bader charges", "method": {"name": "r²SCAN, with Bader's analysis of the density", "program": "our DFT code", "known_error": "In our tests on over 100 crystals, our DFT code's and VASP's mean charges of an element differed by 0.01 e in the median, and by about 0.3 e at most, in perchlorates, where our DFT code's match a calculation with all the electrons."}, "notes": ["A Bader charge is not an oxidation state: in a salt it's usually smaller, and in an alloy it also counts how the atoms share the space.", "Our own script averages the atoms' charges, and gives any maximum of the density on a bond between two like atoms of a non-metal or metalloid to those atoms.", "Electrons between the atoms, as in an electride, count as an atom's unless the density has a maximum there.", "The values leave out spin–orbit coupling.", "The remaining notes are on the crystal's structure and ground state.", "A real form can lie above another if it is made at high pressure or temperature. DFT can also misrank two forms, as r²SCAN puts rutile above anatase, and hcp Co above bcc."], "structure": {"cell": {"a": 3.664}, "sites": [["Th", "1a", 0, 0, 0], ["Se", "1b", 0.5, 0.5, 0.5]], "relaxed_in": "r²SCAN", "starting_structure": "a calculated one from the Materials Project"}, "values": {"mean_charges_e": {"Th": 1.27, "Se": -1.27}, "mean_basin_volumes_Å3": {"Th": 24.6, "Se": 24.6}}, "ground_state": {"method": "r²SCAN", "program": "our DFT code", "energy_above_hull_meV_per_atom": 172, "magnetic_order": "none"}, "notes_on_the_results": {"notes": ["The remaining notes are on the crystal's structure and ground state.", "The crystal lies 172 meV per atom above another structure of this formula, one from our own calculations in space group P4/nmm."]}, "run_times": {"this_property": ["Our DFT code, r²SCAN single point with Bader charges (2 atoms, 4,394 k-points): 7 s on 4 vCPUs (Intel Xeon)."]}}